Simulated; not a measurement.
{"formula": "Eu2MgH6", "space_group": "P-3m1", "property": "infrared spectrum", "method": {"name": "r²SCAN, from the harmonic vibrations at Γ and the Born charges, with those charges from Berry phases, and with the electronic permittivity in HSE06", "program": "dft", "known_error": "In our tests of r²SCAN on 200 measured infrared and Raman lines of 41 crystals, half of the frequencies were within 1.6% and nine in ten within 7%, soft ones worst, but no intensity was compared with a measurement; none of those tests was on a magnet."}, "notes": ["In our tests HSE06's electronic permittivity was 5% below the measured one in MnO, but 20 and 51% above it in two compounds of Eu.", "By symmetry, the optical modes are 3A1g + 4Eg, seen in Raman spectra alone; 3A2u + 4Eu, seen in infrared spectra alone; and A1u + A2g, seen in neither.", "Only a few kinds of bond are examined in naming a mode's motion, so it may also stretch others.", "The lines are at their harmonic, transverse frequencies, and a negative one is imaginary. Stability away from Γ wasn't calculated. Intensities are areas, averaged over directions and for a mole of the formula as it's written. A relative one has the largest as 100, and is null where symmetry forbids the line. Brackets give the direction of the field that is absorbed. Only the main shares of the kinetic energy are given.", "The remaining notes are on the crystal's structure and ground state.", "r²SCAN can make the volume of a compound of divalent Eu 5% too small.", "r²SCAN puts europium's filled 4f states too high, so the real gap may be much wider than r²SCAN's.", "r²SCAN can choose the wrong magnetic order, or give one to a crystal that really has none."], "caution": "Some of these results are doubtful; see the notes after them.", "values": {"infrared_active_lines": 7, "strongest_line_cm-1": null, "as_calculated_for_the_unstable_structure": {"strongest_line_cm-1": 502, "its_intensity_km_per_mol": 9241, "total_intensity_km_per_mol": 20586, "highest_polar_longitudinal_frequency_cm-1": 1258, "lines": [{"frequency_cm-1": -330, "symmetry": "A2g", "relative_intensity": null, "raman_active": false, "kinetic_energy": "H 100%", "motion": "turns MgH₆ groups"}, {"frequency_cm-1": 79, "symmetry": "Eg", "relative_intensity": null, "raman_active": true, "kinetic_energy": "Eu 99%"}, {"frequency_cm-1": 98, "symmetry": "A1g", "relative_intensity": null, "raman_active": true, "kinetic_energy": "Eu 100%"}, {"frequency_cm-1": 164, "symmetry": "A2u (∥ c)", "relative_intensity": 0, "raman_active": false, "kinetic_energy": "Mg 89%", "motion": "shifts MgH₆ groups"}, {"frequency_cm-1": 215, "symmetry": "Eu (⊥ c)", "relative_intensity": 19, "raman_active": false, "kinetic_energy": "Mg 67%, H 24%", "motion": "shifts MgH₆ groups"}, {"frequency_cm-1": 502, "symmetry": "Eu (⊥ c)", "relative_intensity": 100, "raman_active": false, "kinetic_energy": "H 76%, Mg 24%", "motion": "bends MgH₆ groups"}, {"frequency_cm-1": 623, "symmetry": "A1u", "relative_intensity": null, "raman_active": false, "kinetic_energy": "H 100%", "motion": "bends MgH₆ groups"}, {"frequency_cm-1": 630, "symmetry": "A2u (∥ c)", "relative_intensity": 74, "raman_active": false, "kinetic_energy": "H 97%", "motion": "bends MgH₆ groups"}, {"frequency_cm-1": 654, "symmetry": "Eg", "relative_intensity": null, "raman_active": true, "kinetic_energy": "H 100%", "motion": "turns MgH₆ groups"}, {"frequency_cm-1": 801, "symmetry": "Eg", "relative_intensity": null, "raman_active": true, "kinetic_energy": "H 100%", "motion": "bends MgH₆ groups"}, {"frequency_cm-1": 852, "symmetry": "Eu (⊥ c)", "relative_intensity": 5, "raman_active": false, "kinetic_energy": "H 100%", "motion": "bends MgH₆ groups"}, {"frequency_cm-1": 946, "symmetry": "A1g", "relative_intensity": null, "raman_active": true, "kinetic_energy": "H 100%", "motion": "bends MgH₆ groups"}, {"frequency_cm-1": 1069, "symmetry": "Eg", "relative_intensity": null, "raman_active": true, "kinetic_energy": "H 100%", "motion": "stretches Mg–H antisymmetrically"}, {"frequency_cm-1": 1196, "symmetry": "A2u (∥ c)", "relative_intensity": 10, "raman_active": false, "kinetic_energy": "H 99%", "motion": "stretches Mg–H antisymmetrically"}, {"frequency_cm-1": 1198, "symmetry": "Eu (⊥ c)", "relative_intensity": 14, "raman_active": false, "kinetic_energy": "H 99%", "motion": "stretches Mg–H antisymmetrically"}, {"frequency_cm-1": 1324, "symmetry": "A1g", "relative_intensity": null, "raman_active": true, "kinetic_energy": "H 100%", "motion": "stretches Mg–H symmetrically"}]}}, "structure": {"cell": {"a": 5.382, "c": 4.068}, "sites": [["Eu", "2d", "1/3", "2/3", 0.2612], ["Mg", "1a", 0, 0, 0], ["H", "6i", 0.1797, 0.8203, 0.7627]], "relaxed_in": "r²SCAN", "starting_structure": "a calculated one from the Materials Project"}, "ground_state": {"method": "r²SCAN", "program": "dft", "energy_above_hull_meV_per_atom": 7, "magnetic_order": "ferromagnetic"}, "notes_on_the_results": {"notes": ["No line or strength counts as a value, since the structure is unstable.", "The Born charges, as means over directions and each element's atoms, are 2.26 for Eu, 1.85 for Mg and −1.06 for H.", "An imaginary frequency means that in r²SCAN the crystal would distort along that vibration. Moving the atoms along the vibration at 330i cm⁻¹ would lower the space group to P-3."]}, "run_times": {"this_property": ["r²SCAN finite-difference Γ-point phonons with their ground state (9 atoms, 432 k-points, spin-polarised): 91 s on 16 vCPUs (AMD EPYC).", "r²SCAN single point with Berry-phase polarisation (9 atoms, 441 k-points, spin-polarised): 13 s on 4 vCPUs (AMD EPYC).", "r²SCAN single point with Berry-phase polarisation, 7 runs (9 atoms, 441 k-points, spin-polarised): 10 to 16 s each on 16 vCPUs (AMD EPYC), summing to 84 s.", "HSE06 single point (9 atoms, 96 k-points, spin-polarised): 17 s on 16 vCPUs (AMD EPYC).", "HSE06 DFPT permittivity and Born charges with their ground state (9 atoms, 96 k-points, further k-points of its own for the field's response, spin-polarised): 2.9 min on 32 vCPUs (AMD EPYC).", "Together these used 2.4 vCPU-hours."]}}